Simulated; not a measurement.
{"material": "amorphous La₆₉Sr₃₁ oxide", "family": "amorphous high-κ oxides", "design": {"base": "La", "second": "Sr", "second_percent": 31, "third": null, "third_percent": 0, "fourth": null, "fourth_percent": 0, "nitrogen": 0}, "nominal_atomic_percent": {"La": 29.42, "O": 57.36, "Sr": 13.22}, "method": "One cell of this glass, which learned potentials quenched from the melt and DFT then relaxed. One cell's values scatter about the glass's. Springs kept the hot anions from pairing. So fast a quench leaves more disorder than a real glass has, and the composition may really crystallise or unmix. VASP then calculated the cells in r²SCAN+rVV10 at one k-point, without spin. A cell counts as relaxed if no force is over 0.15 eV/Å. A learned potential proposes how the ions follow a strain or a field, and directions in which it slides are pinned. That can leave one cell's modulus a fifth too high. The moduli are Voigt's averages, an upper bound. Neighbours are counted within 1.32 times the cation's usual distance to its three nearest anions, and their means are over the cations. The mean bond length averages each kind of bond's median. The formation energy is from the elements' crystals and molecules, whose runs had their own cutoff and k-meshes, with no correction. The electrons' responses are plain r²SCAN's. The spectrum is of independent electrons on a finer mesh, with the empty bands raised by HSE06's shift. Tauc's line is fitted where α is 30,000 to 200,000 per cm, and no gap is given where it ends well below the cells' lowest transitions. The index is at 633 nm, from ε∞ in a finite field, with that spectrum's dispersion.", "check_against_measurements": {"summary": "Against measurements on dense films and bulk glasses of oxides and oxynitrides, this method's mean error, and its root-mean-square error in a change, were: density 1% low and 5% (45 cases); Young's modulus 18% low and 21% (29 cases); index 1% high and 3% (34 cases); dielectric constant κ 3% low and 37% (76 cases); Tauc gap 13% low and 23% (31 cases, and 1 with no value). Over amorphous materials of all sorts, they were 1% high and 2% for 50 bond lengths, and 1% high and 13% for 53 coordination numbers. No formation energy or thermal conductivity was compared.", "properties": {"density": {"bar": "met", "least_change_taken_as_resolved": "12%"}, "Young's modulus": {"bar": "missed, with an error in a change of 21% (23% among films), against a bar of 11% and 64% for predicting no change", "least_change_taken_as_resolved": "26%"}, "refractive index": {"bar": "missed, with an error in a change of 4.1% among films, against a bar of 3.5% and 19% for predicting no change", "least_change_taken_as_resolved": "7%"}, "dielectric constant κ": {"bar": "missed, with an error in a change of 37% (45% among films), against a bar of 15% and 90% for predicting no change", "least_change_taken_as_resolved": "57%"}, "Tauc gap": {"bar": "missed, with an error in a change of 23%, against a bar of 9% and 39% for predicting no change", "least_change_taken_as_resolved": "26%"}, "mean bond length": {"bar": "missed, with an error in a change of 2.7% among films, against a bar of 2% and 22% for predicting no change", "least_change_taken_as_resolved": "4%"}, "mean coordination number": {"bar": "missed, with an error in a change of 13% (15% among films), against a bar of 10% and 69% for predicting no change", "least_change_taken_as_resolved": "17%"}}}, "known_limit": "In the comparison with measurements, five of nine films with much La or Zr had a calculated κ of 1.6 to 1.8 times the measured one, though two of LaLuO₃ had a third too little. So a rise in κ that comes from adding either may not be real.", "atoms_in_the_cell": {"La": 30, "O": 58, "Sr": 13}, "density_g_per_cm3": 5.761, "youngs_modulus_gpa": 59.396, "mean_coordination": 5.907, "mean_bond_length_angstrom": 2.452, "formation_energy_ev_per_atom": -3.445, "bulk_modulus_gpa": 71.509, "shear_modulus_gpa": 21.811, "failures": [], "structure_from_the_learned_potential": {"cubic_cell_side_angstrom": 12.196, "positions_angstrom": {"La": [[10.843, 9.533, 0.134], [2.185, 8.745, 0.868], [11.645, 4.774, 8.478], [8.621, 0.166, 0.632], [4.432, 2.937, 11.243], [4.17, 5.607, 2.387], [9.291, 8.633, 3.386], [5.743, 4.391, 8.204], [9.428, 11.144, 6.629], [2.241, 2.386, 8.639], [0.05, 8.66, 9.237], [1.568, 12.061, 11.881], [8.761, 7.034, 7.849], [6.528, 5.458, 5.016], [5.359, 6.479, 11.165], [1.791, 5.511, 11.245], [5.984, 9.226, 1.611], [7.66, 9.7, 9.918], [5.759, 0.516, 7.645], [8.516, 2.607, 6.348], [8.968, 6.216, 11.547], [11.632, 6.161, 1.867], [12.155, 2.077, 5.918], [10.09, 2.607, 3.07], [1.436, 2.661, 2.257], [3.006, 6.489, 7.897], [3.138, 8.43, 4.395], [7.461, 4.153, 1.721], [1.397, 5.262, 4.828], [8.066, 2.782, 10.128]], "O": [[8.745, 1.109, 8.15], [7.164, 11.457, 6.128], [7.791, 4.956, 7.097], [3.657, 4.474, 9.571], [7.173, 9.611, 3.5], [11.256, 7.195, 3.923], [8.452, 4.176, 4.051], [3.866, 9.534, 2.429], [2.104, 9.048, 8.32], [0.271, 7.516, 0.032], [2.154, 6.972, 2.842], [1.937, 7.165, 5.929], [10.054, 1.116, 5.015], [10.923, 6.844, 7.288], [9.932, 4.591, 10.153], [11.397, 10.246, 7.725], [1.015, 6.425, 9.206], [0.399, 1.026, 7.932], [10.317, 10.109, 4.807], [9.601, 1.53, 11.173], [9.784, 10.684, 1.866], [6.231, 8.685, 11.461], [9.466, 7.894, 10.095], [1.335, 3.916, 6.82], [3.24, 7.465, 11.413], [1.717, 10.214, 4.92], [11.555, 1.552, 1.579], [9.752, 4.578, 1.133], [8.192, 9.25, 7.643], [3.477, 0.947, 7.181], [8.187, 7.233, 5.343], [4.451, 5.026, 6.438], [6.578, 2.492, 12.181], [2.819, 4.024, 3.589], [0.744, 10.558, 1.382], [0.058, 10.64, 10.676], [9.228, 10.844, 11.065], [0.736, 4.468, 0.86], [11.837, 4.089, 3.797], [5.074, 7.128, 8.792], [5.741, 10.996, 9.345], [3.097, 1.244, 1.235], [6.414, 11.509, 1.118], [6.212, 2.613, 6.555], [5.65, 3.99, 3.204], [6.398, 6.228, 1.208], [3.865, 4.785, 0.264], [9.772, 7.643, 1.213], [1.146, 1.164, 4.103], [7.082, 5.04, 10.42], [8.058, 1.698, 2.387], [5.148, 7.209, 4.229], [4.905, 0.624, 4.065], [5.818, 2.239, 9.411], [10.567, 3.641, 6.693], [3.049, 1.168, 10.501], [0.72, 3.575, 10.083], [3.18, 10.52, 11.73]], "Sr": [[11.214, 3.195, 11.822], [1.73, 11.239, 7.16], [2.932, 11.741, 3.332], [4.008, 9.238, 9.791], [6.582, 9.03, 5.762], [10.755, 0.074, 9.497], [4.125, 2.628, 5.263], [5.028, 11.99, 11.371], [10.087, 5.539, 5.194], [5.363, 1.674, 2.081], [12.057, 8.63, 5.785], [7.172, 12.009, 3.842], [11.672, 11.557, 3.266]]}}, "structure_relaxed_by_dft": {"cubic_cell_side_angstrom": 12.157, "positions_angstrom": {"La": [[10.784, 9.527, 0.144], [2.16, 8.735, 0.842], [11.605, 4.744, 8.442], [8.572, 0.236, 0.618], [4.509, 2.927, 11.194], [4.143, 5.609, 2.374], [9.229, 8.595, 3.373], [5.7, 4.389, 8.138], [9.385, 11.115, 6.625], [2.269, 2.392, 8.623], [0.059, 8.611, 9.219], [1.56, 12.039, 11.847], [8.723, 6.997, 7.849], [6.501, 5.427, 4.987], [5.351, 6.457, 11.119], [1.806, 5.482, 11.203], [5.962, 9.167, 1.614], [7.654, 9.693, 9.882], [5.741, 0.507, 7.596], [8.471, 2.586, 6.28], [8.94, 6.213, 11.544], [11.631, 6.155, 1.889], [12.118, 2.026, 5.929], [10.092, 2.628, 3.071], [1.454, 2.649, 2.225], [3.002, 6.517, 7.881], [3.081, 8.408, 4.381], [7.436, 4.142, 1.691], [1.452, 5.201, 4.861], [8.073, 2.777, 10.023]], "O": [[8.686, 1.098, 8.092], [7.12, 11.405, 6.106], [7.792, 4.899, 7.115], [3.663, 4.523, 9.55], [7.101, 9.535, 3.539], [11.182, 7.222, 3.91], [8.428, 4.215, 4.01], [3.834, 9.48, 2.411], [2.14, 9.016, 8.282], [0.271, 7.484, 0.004], [2.12, 6.947, 2.819], [1.877, 7.148, 5.919], [10.02, 1.087, 4.999], [10.88, 6.823, 7.288], [9.892, 4.598, 10.114], [11.384, 10.23, 7.698], [1.008, 6.404, 9.165], [0.415, 1.043, 7.957], [10.237, 10.08, 4.798], [9.593, 1.551, 11.101], [9.706, 10.671, 1.869], [6.238, 8.654, 11.404], [9.426, 7.892, 10.096], [1.308, 3.858, 6.835], [3.242, 7.451, 11.346], [1.667, 10.207, 4.913], [11.512, 1.548, 1.564], [9.732, 4.553, 1.137], [8.168, 9.212, 7.634], [3.457, 0.928, 7.132], [8.135, 7.19, 5.344], [4.331, 5.004, 6.418], [6.625, 2.309, 12.09], [2.834, 3.98, 3.554], [0.716, 10.529, 1.384], [0.07, 10.588, 10.644], [9.201, 10.854, 11.037], [0.74, 4.458, 0.858], [11.825, 4.135, 3.768], [5.148, 7.127, 8.691], [5.731, 10.998, 9.31], [3.093, 1.184, 1.274], [6.402, 11.463, 1.166], [6.166, 2.64, 6.478], [5.65, 3.991, 3.164], [6.373, 6.254, 1.204], [3.89, 4.748, 0.263], [9.732, 7.623, 1.208], [1.15, 1.188, 4.082], [7.014, 4.938, 10.482], [8.038, 1.733, 2.412], [5.081, 7.154, 4.222], [4.917, 0.587, 4.064], [5.781, 2.26, 9.311], [10.527, 3.613, 6.637], [3.06, 1.19, 10.495], [0.73, 3.564, 10.052], [3.167, 10.499, 11.676]], "Sr": [[11.188, 3.188, 11.779], [1.708, 11.196, 7.167], [2.922, 11.692, 3.315], [4.031, 9.233, 9.76], [6.53, 8.976, 5.795], [10.752, 0.069, 9.478], [4.079, 2.567, 5.236], [5.024, 11.966, 11.366], [10.062, 5.544, 5.188], [5.369, 1.652, 2.094], [11.991, 8.617, 5.77], [7.197, 11.916, 3.807], [11.606, 11.522, 3.267]]}}, "run_times": ["melt and quench on the learned potential PET-MAD-S 1.6 (with VASP's single points, to correct its pressure), 6 runs (101 to 103 atoms): 8,619 to 22,891 s each on 4 vCPUs (AMD EPYC).", "r²SCAN+rVV10 relaxation in VASP, 5 runs (101 to 103 atoms): 791 to 1,889 s each on 16 vCPUs (AMD EPYC, Intel Xeon).", "r²SCAN response to a field in VASP, 3 runs (101 to 103 atoms): 4,173 to 5,760 s each on 16 vCPUs (AMD EPYC).", "r²SCAN+rVV10 force constants in VASP, 3 runs (101 to 103 atoms): 1,142 to 1,441 s each on 16 vCPUs (Intel Xeon).", "r²SCAN+rVV10 elastic constants in VASP, 5 runs (101 to 103 atoms): 2,040 to 2,819 s each on 16 vCPUs (AMD EPYC, Intel Xeon).", "HSE06 levels in VASP, 3 runs (101 to 103 atoms): 634 to 954 s each on 16 vCPUs (AMD EPYC).", "r²SCAN optical spectrum in VASP, 3 runs (101 to 103 atoms): 1,880 to 2,337 s each on 16 vCPUs (AMD EPYC).", "r²SCAN response to a field in VASP (again, by damped steps, as the Born charges had missed their sum rule), 2 runs (101 to 103 atoms): 6,143 to 6,971 s each on 16 vCPUs (AMD EPYC)."]}